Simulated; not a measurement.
{"compound": "Ni(C7H14NS2)2", "formula": "C14H28N2NiS4", "g_per_mol": 411.3, "ligands_with_charges_guessed_from_their_bond_lengths": {"C7H14NS2": "CCCN(CCC)C(=S)[S-], bound by 2 S"}, "crystal": "The start is a measured structure (at 293 K, Jian et al., 1998, doi:10.1107/S0108270198099442; COD 2007562). Some of its sites were disordered, and only one of each was kept. As it's used here, it's in P-1 and is made of molecules, with 2 C14H28N2NiS4 in a primitive cell.", "method": "Plane-wave PAW DFT in VASP 6.6.1, at 520 eV, without spin–orbit coupling. rev-vdW-DF2 relaxed the crystal, with its cell and in its starting symmetry unless a mode at Γ proved clearly unstable, and the free molecule. r²SCAN-D4, r²SCAN+rVV10 and, in all but the dearest crystals, PBE0-D4 are single points on those structures. The compound is taken to stay this crystal and to evaporate whole: melting, other crystal forms, the loss of a ligand and decomposition weren't calculated, so a value doesn't show that it can be sublimed. Each molecule is in a cube that keeps it over 9 Å from its images, with a dipole correction. The crystal's k-mesh is 2×2×2 for its energies, in a primitive cell of 8.2×10.7×11.7 Å. PBE0's exact exchange is cut off at 7 Å in both phases. No larger or smaller molecule was tried in the vapour. Every method shares rev-vdW-DF2's harmonic vibrations. The crystal has no thermal expansion or disorder, which overstates the entropy of sublimation and the pressure. The gas is ideal, with one conformer and any mirror image. Above its melting point the real pressure is the liquid's, which is lower. The vibrations come from finite differences, of 0.007 Å in the gas and 0.015 Å in the crystal, in a cell of 196 atoms at one k-point, with Phonopy and no dipole–dipole correction. Imaginary modes count as real, and none as under 8 cm⁻¹. By our own approximation, each group that can turn has a weak further spring, so that its entropy tends to a free rotor's and doesn't grow without limit.", "known_errors": ["In a check against measurements, rev-vdW-DF2 met our marks for enthalpies and temperatures, but missed our mark for changes between like compounds. They're mostly halides, carbonyls, cyclopentadienyls and β-diketonates, with no amide or alkoxide. Some vibrations, single points and gases' shapes were redone after its first scores.", "On 69 measured crystals the enthalpy's mean error was 13% in rev-vdW-DF2, 13% in r²SCAN-D4, 19% in r²SCAN+rVV10 and 11% in PBE0-D4, with biases of +8%, +3%, +17% and +3%. Part of that is the measurements', as two of one compound differ by 13% on average, in the 39 that have several. In rev-vdW-DF2 the change between 92 like pairs was off by 14 kJ/mol (81% of its mean size), with the right sign in 40 of the 53 changes of 10 kJ/mol or more.", "On 29, the kelvins at which a measured pressure is reached were off by 8%, 12%, 8% and 12%, in that order of methods, and the pressures by a mean 1.0, 1.6, 1.0 and 1.7 powers of ten. For the 16 metal-organics, hypothetical packings included, log10 of the calculated pressure over the measured one averaged +1.2, +1.9, +0.1 and +2.4, and 9 M(acac)3's entropies of sublimation were 12 to 20% too high, which r²SCAN+rVV10's high enthalpies offset.", "Hypothetical packings were off by 24% in 25 enthalpies and 15% in 6 temperatures, in rev-vdW-DF2. The worst temperature, ZrBr4's, was off by -44%.", "A second DFT program, our DFT code, repeated 44 early crystals' static energies on the same structures. It differed by a mean 1.5% in r²SCAN+rVV10, but was always lower in rev-vdW-DF2: by 4 to 7% for compounds with carbon, and by up to 18% for halides.", "In small crystals, 680 eV (six tested) or finer grids (five) moved the static energies by 0.6% at most. Another 3 Å on the least vacuum and the mesh's least repeat (eleven) moved them by up to 0.3%, or 2% in SbI3. A larger cell for the vibrations moved six crystals' entropies by up to 1.6%, and their lowest optical modes by up to 7%, but in 39 whose first cell had forces of over 0.04 eV/Å it moved the entropy by up to 6%, and in 17 of those a low mode by 10 to 58%. ", "For a random 30 early molecules of over 35 atoms, a longer search of the gas's shapes, from another seed, gained at most 0.6 kJ/mol (0.3% of the static energy). "], "spin": {"net_unpaired_electrons": "0", "about": "The lowest that was found in r²SCAN, for the molecule in its starting shape. It's held in both phases, with the crystal's molecules parallel.", "others_in_kJ_per_mol_above_it": {"2": 98}}, "sublimation": [{"change": "Ni(C7H14NS2)2, crystal → Ni(C7H14NS2)2, gas", "static_energy_kJ_per_mol": {"rev-vdW-DF2": 184.7, "r²SCAN-D4": 167.3, "r²SCAN+rVV10": 186.8, "PBE0-D4": 165.3, "range": "21.5 kJ/mol, 12% of their mean size"}, "enthalpy_at_298_K_kJ_per_mol": {"rev-vdW-DF2": 181.4, "r²SCAN-D4": 164.0, "r²SCAN+rVV10": 183.6, "PBE0-D4": 162.0, "range": "21.6 kJ/mol, 13% of their mean size"}, "entropy_at_298_K_and_1_bar_J_per_mol_K": 290, "zero_point_change_kJ_per_mol": -4.7}], "vapour_pressure_over_the_crystal": {"°C": [25, 200, 250, 300], "log10_Pa": {"r²SCAN-D4": [-8.6, 2.0, 3.7, 5.1], "r²SCAN+rVV10": [-12.0, -0.2, 1.7, 3.3], "PBE0-D4": [-8.2, 2.2, 3.9, 5.3]}, "K_at_which_it_is_133_Pa_(1_Torr)": {"rev-vdW-DF2": 529, "r²SCAN-D4": 477, "r²SCAN+rVV10": 535, "PBE0-D4": 471, "range": "64 K, 13% of their mean size"}}, "parts_of_the_first_static_energy_kJ_per_mol": {"parting_the_rigid_molecules_in_rev-vdW-DF2": 193.1, "their_relaxing_in_the_gas_in_rev-vdW-DF2": -8.4, "the_D4_term_of_r²SCAN-D4": 102.6, "the_D4_term_of_PBE0-D4": 177.9}, "in_rev-vdW-DF2": {"mean_bonds_Å": {"measured": {"Ni–S": 2.202}, "relaxed_crystal": {"Ni–S": 2.201}, "gas": {"Ni–S": 2.199}}, "crystal": {"density_g_per_cm3": 1.459, "short_contacts_between_molecules_Å": {"S···H": 2.73, "C···H": 2.81, "H···H": 2.24, "Ni···C": 3.87}, "lowest_optical_modes_at_Γ_cm-1": "31 35 43 49 49 52 55 57 57 65 65 71", "space_group": "P-1", "hall_symbol": "-P 1", "cell_Å_and_degrees": [8.237, 10.693, 11.739, 105.223, 105.349, 98.265], "fractional_sites": "Ni 0.0000 0.5000 0.5000; Ni 0.0000 0.0000 0.0000; S 0.9170 0.3628 0.3085; S 0.7254 0.4230 0.4717; S 0.9431 0.9932 0.1725; S 0.0315 0.7999 0.0012; N 0.5761 0.2410 0.2409; N 0.0089 0.7648 0.2178; C 0.7155 0.3278 0.3256; C 0.5939 0.3655 0.0328; C 0.5690 0.0454 0.3752; C 0.5783 0.1681 0.1167; C 0.4192 0.2016 0.2724; C 0.4940 0.2272 0.0169; C 0.4045 0.0636 0.2902; C 0.9945 0.8399 0.1429; C 0.3104 0.5229 0.2194; C 0.7650 0.7810 0.4557; C 0.0638 0.6389 0.1857; C 0.9745 0.8047 0.3371; C 0.2592 0.6569 0.2419; C 0.7915 0.7400 0.3283; H 0.7269 0.3642 0.0316; H 0.6017 0.4376 0.1217; H 0.5295 0.4019 0.9574; H 0.6103 0.1202 0.4684; H 0.6776 0.0542 0.3370; H 0.5465 0.9462 0.3867; H 0.5091 0.0644 0.0949; H 0.7134 0.1676 0.1210; H 0.3055 0.2012 0.1970; H 0.4249 0.2781 0.3579; H 0.3596 0.2284 0.0154; H 0.4839 0.1575 0.9257; H 0.2963 0.0488 0.3275; H 0.3638 0.9859 0.1984; H 0.4502 0.5357 0.2636; H 0.2418 0.4574 0.2587; H 0.2779 0.4698 0.1192; H 0.6331 0.7358 0.4503; H 0.8565 0.7486 0.5231; H 0.7855 0.8900 0.4928; H 0.9933 0.5690 0.2202; H 0.0231 0.5972 0.0833; H 0.0703 0.7757 0.4050; H 0.9959 0.9142 0.3692; H 0.2975 0.7080 0.3430; H 0.3271 0.7222 0.2018; H 0.6970 0.7695 0.2599; H 0.7715 0.6306 0.2934"}, "gas": {"Ni(C7H14NS2)2": {"search": "The learned potential OrbMol-v2 relaxed 88 shaken starts, with any groups turned, and no other isomer tried. DFT relaxed the shape that it has in the crystal's start, and the potential's lowest. The second ended lower, by 2.6 kJ/mol.", "ligand_atoms_at_bonding_distance": "Ni has 4 S", "dipole_D": 0.0, "symmetry_within_0.3_Å": {"symmetry_number": 2}, "lowest_modes_cm-1": "12 22 29 35 42 47 52 64 75 85 86 91", "structure_Å": "Ni 0.000 0.000 0.000; S 1.526 0.780 -1.378; S -1.076 1.701 -0.885; S -1.526 -0.780 1.378; S 1.076 -1.701 0.885; N 0.534 2.945 -2.687; N -0.534 -2.945 2.687; C 0.356 1.965 -1.792; C -0.356 -1.965 1.792; C 4.103 4.140 -3.429; C -2.546 4.452 -4.409; C -4.103 -4.140 3.429; C 2.546 -4.452 4.409; C 1.804 3.093 -3.399; C -0.536 3.900 -2.979; C -1.804 -3.093 3.399; C 0.536 -3.900 2.979; C 2.785 4.013 -2.669; C -1.433 3.443 -4.132; C -2.785 -4.013 2.669; C 1.433 -3.443 4.132; H 3.947 4.555 -4.438; H 4.589 3.158 -3.542; H 4.805 4.801 -2.900; H -2.135 5.438 -4.678; H -3.185 4.586 -3.522; H -3.188 4.119 -5.237; H -4.805 -4.801 2.900; H -3.947 -4.555 4.438; H -4.589 -3.158 3.542; H 2.135 -5.438 4.678; H 3.185 -4.586 3.522; H 3.188 -4.119 5.237; H 1.580 3.485 -4.406; H 2.246 2.091 -3.525; H -0.065 4.870 -3.215; H -1.135 4.036 -2.064; H -1.580 -3.485 4.406; H -2.246 -2.091 3.525; H 0.065 -4.870 3.215; H 1.135 -4.036 2.064; H 2.960 3.601 -1.661; H 2.324 5.007 -2.535; H -0.819 3.294 -5.037; H -1.861 2.462 -3.869; H -2.960 -3.601 1.661; H -2.324 -5.007 2.535; H 0.819 -3.294 5.037; H 1.861 -2.462 3.869"}}}, "doubts": ["Some of these results are doubtful; see the notes after them."], "notes_on_the_results": {"doubts": ["Free Ni(C7H14NS2)2 has 1 mode under 15 cm⁻¹ in size. Unless it's only a group's turning, such a mode swings too far in the harmonic model, and each may overstate the pressure two to four times."]}, "run_times": ["r²SCAN single point on a molecule, to choose its spin, in VASP, 2 runs (49 atoms): 62 to 449 s each on 16 vCPUs (AMD EPYC).", "rev-vdW-DF2 relaxation of a crystal and its cell in VASP (98 atoms): 1,351 s on 16 vCPUs (AMD EPYC).", "rev-vdW-DF2 force constants of a crystal by finite differences in VASP, 6 runs (196 atoms): 4,049 to 6,014 s each on 16 vCPUs (AMD EPYC).", "phonons and free energies from the force constants, in Phonopy (98 atoms): 5 s on 4 vCPUs (AMD EPYC).", "single points on a crystal, up to r²SCAN+rVV10, in VASP (98 atoms): 714 s on 16 vCPUs (AMD EPYC).", "single points on a crystal, up to PBE0, in VASP (98 atoms): 3,651 s on 32 vCPUs (AMD EPYC).", "rev-vdW-DF2 single point on a molecule in its crystal's shape, in VASP, 2 runs (49 atoms): 181 to 315 s each on 16 vCPUs (AMD EPYC, Intel Xeon).", "a search of a molecule's shapes, with the learned potential OrbMol-v2 (49 atoms): 130 s on 8 vCPUs (Intel Xeon).", "rev-vdW-DF2 relaxation of a molecule in VASP, 2 runs (49 atoms): 570 to 898 s each on 16 vCPUs (AMD EPYC).", "rev-vdW-DF2 force constants of a molecule by finite differences in VASP, 3 runs (49 atoms): 1,682 to 1,791 s each on 16 vCPUs (AMD EPYC).", "single points on a molecule, up to r²SCAN+rVV10, in VASP (49 atoms): 678 s on 16 vCPUs (Intel Xeon).", "single points on a molecule, up to PBE0, in VASP (49 atoms): 437 s on 16 vCPUs (AMD EPYC)."]}